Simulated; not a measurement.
{"formula": "Tb3Ga2", "space_group": "I4/mcm", "property": "Bader charges", "method": {"name": "r²SCAN, with Bader's analysis of the density", "program": "our DFT code", "known_error": "In our tests on ten compounds of lanthanides with 4f in the core, our DFT code's charge on the lanthanide was 0.03 to 0.08 e higher than VASP's, and no other element's differed by more."}, "notes": ["Sites are numbered by element in the order of the structure's list, and are given only where an element's atoms differ by 0.05 e or more.", "A Bader charge is not an oxidation state: in a salt it's usually smaller, and in an alloy it also counts how the atoms share the space.", "Our own script averages the atoms' charges, and gives any maximum of the density on a bond between two like atoms of a non-metal or metalloid to those atoms.", "Electrons between the atoms, as in an electride, count as an atom's unless the density has a maximum there.", "The remaining notes are on the crystal's structure and ground state.", "Tb is calculated as trivalent, with its 4f electrons held in the core, so their moment and levels are left out. Its PAW file is pslibrary's, regenerated with an added f projector that was set by agreement with VASP."], "caution": "The crystal's structure or ground state is in some doubt; see the notes after the results.", "structure": {"cell": {"a": 11.661, "c": 14.844}, "sites": [["Tb", "8g", 0, 0.5, 0.1479], ["Tb", "8h", 0.1669, 0.6669, 0], ["Tb", "32m", 0.068, 0.2017, 0.1352], ["Ga", "4a", 0, 0, 0.25], ["Ga", "4c", 0, 0, 0], ["Ga", "8h", 0.3834, 0.8834, 0], ["Ga", "16l", 0.1784, 0.6784, 0.2014]], "relaxed_in": "r²SCAN", "starting_structure": "a calculated one from the Materials Project"}, "values": {"mean_charges_e": {"Tb": 1.28, "Ga": -1.92}, "charges_of_unlike_sites_e": {"Tb1": 1.17, "Tb2": 1.22, "Tb3": 1.32, "Ga1": -1.87, "Ga2": -2.05, "Ga3": -2.18, "Ga4": -1.77}, "mean_basin_volumes_Å3": {"Tb": 20.6, "Ga": 32.2}}, "ground_state": {"method": "r²SCAN", "program": "our DFT code", "energy_above_hull_meV_per_atom": 0, "magnetic_order_without_4f_moments": "ferromagnetic", "kind_of_order_is_decided_in_this_method": false}, "notes_on_the_results": {"notes": ["The remaining notes are on the crystal's structure and ground state.", "Learned potentials relaxed some other structures of this formula and put them higher, and DFT didn't calculate them, so one may still be lower.", "The magnetic order is undecided, since a rougher run with opposed spins, which are slight within the atomic spheres, ended near or below parallel spins and wasn't followed up. DFT often gives a metal weak moments, outside its 4f shells, that the real one lacks, so this one's may not be real. In the real crystal, ordered 4f spins can induce such weak moments, and set their order."]}, "run_times": {"this_property": ["Our DFT code, r²SCAN single point with Bader charges, 2 runs (40 atoms, 5×5×5 k-mesh, spin-polarised): 2.4 to 6.2 min each on 16 vCPUs."]}}